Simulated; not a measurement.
{"formula": "CuCl", "space_group": "F-43m", "property": "the elastic constants, and the bulk, shear and Young's moduli", "method": {"name": "small strains, starting from the crystal as relaxed in rev-vdW-DF2", "program": "VASP 6.6.1", "run_in": "rev-vdW-DF2", "as_run": ["VASP strained the relaxed crystal, in rev-vdW-DF2."], "in_general": "The cell is strained slightly along each independent direction, its atoms are relaxed, and the elastic constants are read from the stresses, in the ground state's own method and magnetic order. The moduli are Hill's means for a dense polycrystal at 0 K. They say how a perfect crystal gives at first, and nothing of when it yields or breaks. Our DFT code, VASP or ABINIT gives the forces and stresses, and our own scripts fit the constants to them. Outside our DFT code they also relax the atoms, and they correct VASP's stress for its cutoff."}, "notes": ["VASP strained the relaxed crystal, in rev-vdW-DF2."], "values": {"bulk_modulus_in_GPa": 53, "shear_modulus_in_GPa": 8, "Young's_modulus_in_GPa": 23}, "structure": {"cell": {"a": 5.379}, "sites": [["Cu", "4a", 0, 0, 0], ["Cl", "4c", 0.25, 0.25, 0.25]], "relaxed_in": "rev-vdW-DF2", "starting_structure": "a measured one from the Crystallography Open Database"}, "notes_on_the_results": {"notes": ["Elastic constants in GPa (atoms relaxed under strains of about 1%): C₁₁ = 60.0, C₁₂ = 50.2, C₄₄ = 11.5.", "A polycrystal, by Hill's mean: bulk modulus 53.5 GPa, shear modulus 8.2 GPa, Young's modulus 23.3 GPa, Poisson's ratio 0.43."]}, "run_times": {"this_calculation": ["The learned potential PET-OMat, finite-difference Hessian to precondition DFT's relaxation, 3 runs (2 atoms): 1 to 9 s each on 4 vCPUs (AMD EPYC), summing to 18 s.", "VASP, rev-vdW-DF2 relaxation in a fixed cell for the elastic constants, 3 runs (2 atoms, 11×11×11 k-mesh): from 25 s (1 step) to 73 s (3 steps) on 16 vCPUs (AMD EPYC), summing to 2.6 min.", "Together these used 42 vCPU-minutes."]}}